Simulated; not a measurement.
{"formula": "Cs3Ba2US6", "space_group": "C2/m", "property": "band gap", "method": {"name": "HSE06, without phonons or spin–orbit coupling", "program": "dft", "known_error": "We have no test on such magnets, and in our tests on four magnetic dioxides of actinides HSE06 missed the measured gap by 0.3 eV on average."}, "notes": ["The least direct gap is taken within one spin.", "Spin–orbit coupling, which is left out, splits a partly filled f shell, and may change this gap markedly.", "Coordinates of k are in the reciprocal axes of the conventional cell.", "The remaining notes are on the crystal's structure and ground state.", "A partly filled 5f shell has several states in r²SCAN, and a calculation can end in one that is up to 0.1 eV per atom above the lowest, with another gap and another ranking of the magnetic orders.", "The ground state's moments on uranium are the spins alone, without the orbital moments that spin–orbit coupling brings. The real moments on uranium, and their order, may be quite different, or they may vanish.", "r²SCAN puts the filled 5f levels of uranium too high and the empty ones too low, so the real gap may be much wider than r²SCAN's.", "r²SCAN+rVV10 can choose the wrong magnetic order, or give one to a crystal that really has none."], "caution": "The crystal's structure or ground state is in some doubt; see the notes after the results.", "values": {"band_gap_eV": 2.75, "gap_type": "indirect, but nearly direct", "valence_top_at": "zone-boundary point k = (0.5, 0.5, −0.5)", "conduction_bottom_at": "zone-boundary point k = (0, 0, 0.5)", "least_direct_gap_eV": 2.78, "least_direct_gap_at": "zone-boundary point k = (0, 0, 0.5)", "band_gap_with_spin_orbit_eV": null}, "structure": {"cell": {"a": 7.682, "b": 13.239, "c": 8.315, "beta": 107.78}, "sites": [["Cs", "2a", 0, 0, 0], ["Cs", "4g", 0, 0.3244, 0], ["Ba", "4h", 0, 0.1657, 0.5], ["U", "2d", 0, 0.5, 0.5], ["S", "4i", 0.281, 0, 0.6944], ["S", "8j", 0.2062, 0.3569, 0.6897]], "relaxed_in": "r²SCAN+rVV10", "starting_structure": "a calculated one from the Alexandria database"}, "ground_state": {"method": "r²SCAN+rVV10", "program": "dft", "energy_above_hull_meV_per_atom": 0, "band_gap_eV": 1.43, "band_gap_with_spin_orbit_eV": 1.21, "magnetic_order": "ferromagnetic", "kind_of_order_is_decided_in_this_method": false}, "notes_on_the_results": {"notes": ["Both edges belong to the majority spin.", "HSE06 with spin–orbit coupling isn't set up here for magnets. The change that the coupling makes in r²SCAN+rVV10 would leave a gap of 2.53 eV, but what it does to this partly filled shell there needn't hold in HSE06.", "The remaining notes are on the crystal's structure and ground state.", "The magnetic order is undecided, since the lowest states are too close to rank with confidence. The spins lie 7.7 Å or more apart and hardly couple, so they would be paramagnetic at all but the lowest temperatures.", "The gap depends on the order: in r²SCAN+rVV10 and on the same k-points, another state, with opposed spins and no net moment, has a gap that is 0.05 eV wider."]}, "run_times": {"this_property": ["HSE06 single point with band energies, 2 runs (12 atoms, 3×3×3 k-mesh, bands at 6 k-points, spin-polarised): 6.5 to 8.1 min each on 16 vCPUs (Intel Xeon).", "PBEsol+U single point, 2 runs (12 atoms, 8 k-points, spin-polarised): 15 to 39 s each on 4 vCPUs (Intel Xeon).", "PBEsol+U search for the lowest filling of the orbitals (12 atoms, 8 k-points, spin-polarised, light settings): 3.0 min on 4 vCPUs (Intel Xeon).", "Together these used 4.2 vCPU-hours."]}}